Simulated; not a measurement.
{"formula": "Rb2Co(H2P2O7)2·2H2O", "space_group": "P-1", "property": "lattice thermal conductivity", "of": {"temperature_K": 600}, "method": {"name": "the phonons' Boltzmann equation with three-phonon, four-phonon and isotope scattering but none by spins, and wave-like tunnelling between branches, on forces from r²SCAN+U", "program": "The DFT code, phono3py 4.13 and FourPhonon 1.3, with our own scripts for the force constants", "known_error": "In our tests near 300 K, some in PBEsol, crystals that were too anharmonic for this method or had imaginary modes came out at 0.3 to 4 times the measured value."}, "notes": ["The crystal is taken as perfectly ordered, and any mixing of its elements on one kind of site, as in a solid solution, would usually lower the conductivity, and greatly if their masses differ widely.", "The forces are those of the ferromagnetic state that was calculated, at 0 K. Heat that the spins carry is left out, and so is their scattering of phonons. That scattering would lower the lattice's part, above all where the spins are disordered. In our test at 300 K, MnF₂, MnO and MnTe, and NiO and Fe₂O₃ with a U, came out at 0.7 to 1.4 times their measured conductivities, but Cr₂O₃ at 3.4 times.", "An element's sites are numbered in the order in which the structure lists them.", "Wavevectors q are in the reciprocal axes of the conventional cell.", "The remaining notes are on the crystal's structure and ground state.", "In our tests on oxides, the gap in r²SCAN with a U missed measured ones by 0.5 eV on average, and was about as often too wide as too narrow.", "r²SCAN+U can choose the wrong magnetic order, or give one to a crystal that really has none."], "caution": "Some of these results are doubtful; see the notes after them.", "structure": {"cell": {"a": 6.935, "b": 7.41, "c": 7.742, "alpha": 81.1, "beta": 70.73, "gamma": 85.08}, "sites": [["Rb", "2i", 0.4013, 0.7753, 0.2074], ["Co", "1a", 0, 0, 0], ["H", "2i", 0.1217, 0.1856, 0.6477], ["H", "2i", 0.1156, 0.3202, 0.7901], ["H", "2i", 0.2363, 0.4622, 0.041], ["H", "2i", 0.4251, 0.2351, 0.4181], ["P", "2i", 0.1561, 0.2321, 0.2587], ["P", "2i", 0.2602, 0.6932, 0.745], ["O", "2i", 0.0562, 0.2104, 0.7753], ["O", "2i", 0.0856, 0.7339, 0.6463], ["O", "2i", 0.1918, 0.113, 0.1098], ["O", "2i", 0.2356, 0.158, 0.4151], ["O", "2i", 0.2357, 0.4996, 0.8431], ["O", "2i", 0.2465, 0.4247, 0.1709], ["O", "2i", 0.2519, 0.8376, 0.8637], ["O", "2i", 0.4526, 0.707, 0.5687]], "relaxed_in": "r²SCAN+U (U = 2.3 eV on Co)", "starting_structure": "a calculated one from the Materials Project"}, "values": {"conductivity_W_per_m_K": null}, "ground_state": {"method": "r²SCAN+U", "program": "dft", "energy_above_hull_meV_per_atom": 0, "magnetic_order": "ferromagnetic", "kind_of_order_is_decided_in_this_method": false}, "notes_on_the_results": {"notes": ["Those differ slightly, which adds to the error of any difference between the runs, and can by itself fail a check.", "The conductivity isn't settled, since the calculation gives its phonons a mean width of 23.2% of their frequencies, counting none as over 100%, which is too wide for the method, whose limit is 8%. That width may be the method's error, since the crystal has stiff bonds, with phonons up to 3469 cm⁻¹, and where such bonds swing, as in a molecular ion, this method can overstate four-phonon scattering. Without four-phonon scattering, whose calculated rates are unsure once they are so high, the mean width would be 6.1%. The fitted force constants give no imaginary phonon.", "The solution itself came to 1.25 W/(m K), as a mean over directions. That and the figures below may be far off, and count as no values. In our tests, crystals that were too anharmonic mostly came out at 0.4 to 0.9 times their measured conductivities, but CuI at 4 times. The force constants were fitted to the forces in 142 randomly displaced supercells, with Born charges found by perturbation theory with PBEsol+U, on the crystal as relaxed in that, with a U of 3.32 eV on Co.", "By direction, the solution came to 1.26 W/(m K) along a, 1.17 along b and 1.49 along c, and its principal values are 0.89, 1.23 and 1.62. The lowest lies 43° from the normal to a and c.", "The heat capacity is 2.63 MJ/(m³ K). In displacements as large as classical thermal motion's, the cubic forces are 22% of the harmonic ones. The strongest bonds set that figure, which says little of a loosely held atom. Over all the modes, most of which carry little heat, the phonons' widths are on average 23.2% of their frequencies, and would be 6.1% without four-phonon scattering. Four-phonon collisions make 45% of the scattering of those that carry the heat.", "Half of the heat is carried by phonons below 37 cm⁻¹, and nine tenths below 410, in a spectrum that reaches 3469 and whose widest gap runs from 1660 to 2569. Half is carried by free paths of over 2.6 nm, in modes that hold 0.60% of the heat capacity. Half is carried by phonons that are faster than 2.0 km/s, and half by those that live longer than 1.1 ps. These medians follow whichever modes still carry the heat, so more scattering can raise them.", "By frequency, in steps of 100 cm⁻¹ from zero, the shares of the heat are 75, 7, 4, 4, 3 and 2%, with 5% above 600. By branch, counted from the lowest at each wavevector, the first 6 carry 24, 30, 14, 1, 1 and 1%, and the other 87 together 29%.", "These are the 8 modes with the largest shares of the heat on this mesh of 175 wavevectors, each with its number of equivalent wavevectors, its frequency, speed and lifetime, and their joint share: branch 2 at q = (1/7, 0, 0), ×2, 15 cm⁻¹, 2.6 km/s, 7.8 ps, 5.1%; branch 2 at q = (0, 1/5, 0), ×2, 18 cm⁻¹, 2.0 km/s, 5.3 ps, 3.0%; branch 2 at q = (1/7, 1/5, 0), ×2, 30 cm⁻¹, 2.7 km/s, 3.9 ps, 3.0%; branch 3 at q = (1/7, 0, 0), ×2, 30 cm⁻¹, 3.7 km/s, 1.8 ps, 2.5%; branch 1 at q = (0, 1/5, 0), ×2, 15 cm⁻¹, 2.2 km/s, 3.3 ps, 2.2%; branch 3 at q = (0, 0, 1/5), ×2, 39 cm⁻¹, 3.7 km/s, 1.3 ps, 2.2%; branch 3 at q = (1/7, 0, 1/5), ×2, 37 cm⁻¹, 3.1 km/s, 1.8 ps, 2.1%; branch 1 at q = (1/7, 1/5, 0), ×2, 22 cm⁻¹, 2.0 km/s, 4.8 ps, 2.0%. The modes nearest Γ also stand for the longer waves that the mesh misses, so their shares, and those of the lowest frequencies, depend on the mesh. The four-phonon rates are sampled at random, so the lifetime and share of a mode that is scattered mostly that way can be far off.", "It would be 20% higher without four-phonon scattering, the same with one isotope of each element, and the same by relaxation times. Tunnelling between modes gives 85% of it, or 1.1 W/(m K), which is left out of the shares of the heat above. Our own correction for the longest sound waves, which phono3py's mesh samples poorly, gives 3% of the conductivity. In grains of 100 nm, whose walls scatter every phonon, it is 1.24 W/(m K), or 99% as much. That includes 1.1 W/(m K) of tunnelling, which was calculated again with the walls' scattering added to the modes' widths. Of the heat in those grains, tunnelling aside, half is carried below 38 cm⁻¹ and nine tenths below 413, and the lowest three branches carry 66%. With tunnelling, the conductivity within such a grain is 1.26 W/(m K) along a, 1.16 along b and 1.48 along c. Tunnelling isn't calculated again for the mean values without four-phonon scattering and with one isotope of each element, but is held at 1.1 W/(m K).", "By the fitted force constants, the lowest optical mode at Γ is 48 cm⁻¹, with 51% of its kinetic energy on Rb, 35% on O and 13% on P; and the lowest mode of the waves that double the cell, at q = (0, 0, 1/2), is 20 cm⁻¹, moving the atoms mostly along a, with 40% of its kinetic energy on O, 30% on Rb and 20% on P (10% on P2). Under 40 cm⁻¹ the fit can be off by tens of cm⁻¹, and can hide a weak instability. A mode can be low because its atoms are heavy, so these shares needn't show which atom is held most loosely.", "At 600 K its phonons are strongly damped. Heat then also shifts their frequencies, which is left out, and can change the value by a third or more. The widths and the four-phonon share may be too high, and the conductivity too low, since the crystal has stiff bonds, with phonons up to 3469 cm⁻¹, and where such bonds swing, as in a molecular ion, this method can overstate four-phonon scattering. Hydrogen's zero-point motion is large, and its effect on the force constants is left out. In our test, r²SCAN gave LiH 1.5 times its measured conductivity, and NaH 3 times a pressed pellet's.", "A separate calculation of its harmonic spectrum, by frozen waves, found no imaginary mode at its own wavevectors.", "The remaining notes are on the crystal's structure and ground state.", "The magnetic order is undecided, since the lowest states are too close to rank with confidence."]}, "run_times": {"this_property": ["Drawing of randomly displaced supercells: 7 s on 4 vCPUs (Intel Xeon).", "r²SCAN+U single point, 138 runs (spin-polarised): from 18 s (93 atoms, 2 k-points) to 7.0 min (155 atoms, 4 k-points) on 16 vCPUs, summing to 4.4 h.", "r²SCAN+U single point, 4 runs (4 k-points, spin-polarised): from 3.6 min (93 atoms) to 29 min (124 atoms) on 16 vCPUs (AMD EPYC), summing to 76 min.", "r²SCAN+U single point, 4 runs (155 atoms, 4 k-points, spin-polarised): 16 to 25 min each on 32 vCPUs (AMD EPYC), summing to 78 min.", "r²SCAN+U single point, with its SCF unconverged, 4 runs (155 atoms, 4 k-points, spin-polarised): 13 to 15 min each on 16 vCPUs (AMD EPYC), summing to 55 min.", "PBEsol+U single point, 3 runs (31 atoms, spin-polarised): from 15 s (36 k-points) to 30 s (120 k-points) on 16 vCPUs (AMD EPYC), summing to 61 s.", "PBEsol+U search for the lowest filling of the orbitals (31 atoms, 8 k-points, spin-polarised, light settings): 58 s on 4 vCPUs (AMD EPYC).", "PBEsol+U relaxation (31 atoms, 36 k-points, spin-polarised, 12 steps): 41 s on 16 vCPUs (AMD EPYC).", "PBEsol+U single point with band energies, 2 runs (31 atoms, 120 k-points, spin-polarised): 33 s (bands at 47 k-points) and 41 s (bands at 126 k-points) on 16 vCPUs (AMD EPYC).", "PBEsol+U DFPT permittivity and Born charges with their ground state (31 atoms, 36 k-points, further k-points of its own for the field's response, spin-polarised): 2.8 min on 16 vCPUs (AMD EPYC).", "phono3py and FourPhonon, phonon Boltzmann transport with three-phonon scattering and randomly sampled four-phonon processes, after a fit of force constants to given forces (31 atoms, 175 three-phonon q-points): 23 min on 32 vCPUs (AMD EPYC).", "Together these used 160 vCPU-hours."]}}